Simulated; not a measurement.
{"formula": "SrCa2Ag", "space_group": "Pnma", "property": "magnetic ground state among collinear orders", "method": {"name": "r²SCAN", "program": "dft", "known_error": "On metals with no moment on V to Ni or in an f shell in our tests, it told rightly whether a magnet has a net moment or is an antiferromagnet in 4 of 7, gave moments to 7 of 18 that have no magnetic order, and made weak magnets' moments several times too large. Its competing phases and elements may have used any of our builds. Put on one zero, their energies agreed within 0.13 meV per atom in nine of ten, but about one magnetic run in fifty ended in another state."}, "notes": ["The moments are spins alone, and a site's is that within a sphere whose radius is about 0.4 of its atom's shortest bond.", "The polarisation is averaged over about 0.1 eV."], "caution": "Some of these results are doubtful; see the notes after them.", "structure": {"cell": {"a": 8.26, "b": 10.332, "c": 6.898}, "sites": [["Sr", "4c", 0.0326, 0.25, 0.1292], ["Ca", "8d", 0.1732, 0.0629, 0.6524], ["Ag", "4c", 0.3823, 0.25, 0.9208]], "relaxed_in": "r²SCAN", "starting_structure": "a calculated one from the Alexandria database"}, "values": {"magnetic_order": "ferromagnetic", "kind_of_order_is_decided_in_this_method": false, "net_moment_μB_per_formula_unit": 0.47, "magnetisation_T": 0.037, "site_moments_μB": {"Sr": 0.05, "Ca": 0.03}, "spin_polarisation_at_fermi_level_percent": 16}, "ground_state": {"method": "r²SCAN", "program": "dft", "energy_above_hull_meV_per_atom": 12}, "notes_on_the_results": {"notes": ["By their coarse meshes of k-points, the list's energies can be several meV off.", "The magnetic order is undecided, since a rougher run with opposed spins, which are slight within the atomic spheres, ended near or below parallel spins and wasn't followed up. The values are for the lowest of the other states. DFT often gives a metal weak moments that the real one lacks, so this one's may not be real.", "No state is clearly lower than this one, of those found from seven collinear starts. The list's distances and energies, per Sr or Ca atom, are from rougher runs with fewer k-points, on the structure relaxed from parallel spins. With the two compared states relaxed and with the full k-points, the best other state lies 4.5 meV per Sr or Ca atom higher. Most of the moment lies outside the spheres of the atoms that count as magnetic, so these energies aren't couplings between those atoms' spins. One rougher run, whose opposed spins are slight within the atomic spheres, ended 2.9 meV per Sr or Ca atom above parallel spins, and isn't counted among the other states. So parallel spins may lead by less or not at all."]}}